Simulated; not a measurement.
{"formula": "KFeMo2O8", "space_group": "P-3m1", "property": "electric field gradients and quadrupole couplings", "method": {"name": "r²SCAN+U (U = 2.5 eV on Fe and 2.7 eV on Mo)", "program": "dft", "known_error": "In our tests on 74 crystals, none a known magnet or with a U, 83 quadrupole couplings lay typically 10% from the measured ones, but small ones can be far off, and in four salts with nearly degenerate d orbitals Fe's Mössbauer splittings were mostly 1.6 to 3 times too large."}, "notes": ["The gradients are for atoms at rest. Vzz is the tensor's principal value of largest size. A coupling is the size of eQVzz/h, for the isotope's tabulated quadrupole moment Q (Stone, IAEA, INDC(NDS)-0833, 2021). A site's number counts its element's sites in the structure's order.", "The gradients are those of the magnetic state, whose order, uneven filling of the orbitals or slight distortion can give a site a gradient or an asymmetry that the structure's symmetry forbids. Where it makes a site's atoms differ, the largest is given. An NQR line leaves out the hyperfine field of that order, which would split it.", "The remaining notes are on the crystal's structure and ground state.", "In our tests on oxides, the gap in r²SCAN with a U missed measured ones by 0.5 eV on average, and was about as often too wide as too narrow.", "r²SCAN+U can choose the wrong magnetic order, or give one to a crystal that really has none."], "structure": {"cell": {"a": 5.693, "c": 7.061}, "sites": [["K", "1a", 0, 0, 0], ["Fe", "1b", 0, 0, 0.5], ["Mo", "2d", "1/3", "2/3", 0.252], ["O", "2d", "1/3", "2/3", 0.0081], ["O", "6i", 0.162, 0.838, 0.331]], "relaxed_in": "r²SCAN+U (U = 2.5 eV on Fe and 2.7 eV on Mo)", "starting_structure": "a calculated one from the Materials Project"}, "values": {"sites": {"K": {"Vzz_1e21_V_per_m2": -2.72, "asymmetry": 0.0, "Vzz_axis": "along c", "isotope": "39K", "quadrupole_coupling_size_MHz": 3.97, "highest_NQR_line_MHz": 1.99}, "Fe": {"Vzz_1e21_V_per_m2": -0.77, "asymmetry": 0.01}, "Mo": {"Vzz_1e21_V_per_m2": 1.68, "asymmetry": 0.01, "isotope": "95Mo", "quadrupole_coupling_size_MHz": 0.893, "highest_NQR_line_MHz": 0.268}, "O1": {"Vzz_1e21_V_per_m2": 0.93, "asymmetry": 0.01, "isotope": "17O", "quadrupole_coupling_size_MHz": 0.573, "highest_NQR_line_MHz": 0.172}, "O2": {"Vzz_1e21_V_per_m2": 4.48, "asymmetry": 0.24, "isotope": "17O", "quadrupole_coupling_size_MHz": 2.77, "highest_NQR_line_MHz": 0.822}}}, "ground_state": {"method": "r²SCAN+U", "program": "dft", "energy_above_hull_meV_per_atom": 0, "magnetic_order": "antiferromagnetic"}, "run_times": {"this_property": ["r²SCAN+U single point with electric field gradients (24 atoms, 144 k-points, spin-polarised): 45 s on 16 vCPUs (AMD EPYC)."]}}